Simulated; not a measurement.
{"formula": "YTa7O19", "space_group": "P-6c2", "property": "infrared spectrum", "method": {"name": "r²SCAN, from the harmonic vibrations at Γ and the Born charges", "program": "dft", "known_error": "In our tests of r²SCAN on 200 measured infrared and Raman lines of 41 crystals, half of the frequencies were within 1.6% and nine in ten within 7%, soft ones worst, but no intensity was compared with a measurement."}, "notes": ["By symmetry, the optical modes are 13A1′ + 26E″, seen in Raman spectra alone; 13A2″, seen in infrared spectra alone; 27E′, seen in both Raman and infrared spectra; and 12A1″ + 15A2′, seen in neither.", "Only a few kinds of bond are examined in naming a mode's motion, so it may also stretch others.", "The lines are at their harmonic, transverse frequencies. Stability away from Γ wasn't calculated. Intensities are areas, averaged over directions and for a mole of the formula as it's written. A relative one has the largest as 100, and is null where symmetry forbids the line. Brackets give the direction of the field that is absorbed. Only the main shares of the kinetic energy are given.", "The values leave out spin–orbit coupling.", "The remaining notes are on the crystal's structure and ground state.", "In a wide-gap oxide of Ti, V, Nb, Ta, Mo or W, the gap in r²SCAN is typically 0 to 15% below the measured edge of absorption, by our tests.", "With spin–orbit coupling a gap in r²SCAN is usually too narrow, so it needn't be nearer the real one than the gap without."], "caution": "Some of these results are doubtful; see the notes after them.", "structure": {"cell": {"a": 6.211, "c": 19.904}, "sites": [["Y", "2a", 0, 0, 0], ["Ta", "2c", "1/3", "2/3", 0], ["Ta", "12l", 0.0268, 0.3334, 0.1557], ["O", "4g", 0, 0, 0.1312], ["O", "4h", "1/3", "2/3", 0.1663], ["O", "6k", 0.0447, 0.2899, 0.25], ["O", "12l", 0.0965, 0.378, 0.0559], ["O", "12l", 0.4205, 0.087, 0.6533]], "relaxed_in": "r²SCAN", "starting_structure": "a calculated one from the Materials Project"}, "values": {"infrared_active_lines": 40, "strongest_line_cm-1": 270, "its_intensity_km_per_mol": 5178, "total_intensity_km_per_mol": 45705, "highest_polar_longitudinal_frequency_cm-1": 991, "lines": [{"frequency_cm-1": 42, "symmetry": "E″", "relative_intensity": null, "raman_active": true, "kinetic_energy": "Ta 85%"}, {"frequency_cm-1": 48, "symmetry": "E′ (⊥ c)", "relative_intensity": 0, "raman_active": true, "kinetic_energy": "Ta 86%"}, {"frequency_cm-1": 57, "symmetry": "E″", "relative_intensity": null, "raman_active": true, "kinetic_energy": "Ta 94%"}, {"frequency_cm-1": 83, "symmetry": "A2′", "relative_intensity": null, "raman_active": false, "kinetic_energy": "Y 74%, Ta 17%"}, {"frequency_cm-1": 84, "symmetry": "E″", "relative_intensity": null, "raman_active": true, "kinetic_energy": "Ta 86%"}, {"frequency_cm-1": 88, "symmetry": "A2″ (∥ c)", "relative_intensity": 1, "raman_active": false, "kinetic_energy": "Y 66%, Ta 30%"}, {"frequency_cm-1": 93, "symmetry": "A1″", "relative_intensity": null, "raman_active": false, "kinetic_energy": "Ta 78%, O 22%"}, {"frequency_cm-1": 96, "symmetry": "E″", "relative_intensity": null, "raman_active": true, "kinetic_energy": "Ta 66%, Y 28%"}, {"frequency_cm-1": 100, "symmetry": "E′ (⊥ c)", "relative_intensity": 4, "raman_active": true, "kinetic_energy": "Ta 60%, Y 30%"}, {"frequency_cm-1": 125, "symmetry": "A2′", "relative_intensity": null, "raman_active": false, "kinetic_energy": "Ta 77%, O 23%"}, {"frequency_cm-1": 134, "symmetry": "E″", "relative_intensity": null, "raman_active": true, "kinetic_energy": "Ta 83%"}, {"frequency_cm-1": 155, "symmetry": "E′ (⊥ c)", "relative_intensity": 2, "raman_active": true, "kinetic_energy": "O 48%, Ta 41%"}, {"frequency_cm-1": 156, "symmetry": "A2″ (∥ c)", "relative_intensity": 50, "raman_active": false, "kinetic_energy": "Ta 59%, O 29%"}, {"frequency_cm-1": 156, "symmetry": "A1′", "relative_intensity": null, "raman_active": true, "kinetic_energy": "Ta 66%, O 34%"}, {"frequency_cm-1": 158, "symmetry": "A2′", "relative_intensity": null, "raman_active": false, "kinetic_energy": "Ta 78%, O 21%"}, {"frequency_cm-1": 162, "symmetry": "A2″ (∥ c)", "relative_intensity": 46, "raman_active": false, "kinetic_energy": "Ta 66%, O 27%"}, {"frequency_cm-1": 163, "symmetry": "E′ (⊥ c)", "relative_intensity": 0, "raman_active": true, "kinetic_energy": "Ta 53%, O 39%"}, {"frequency_cm-1": 164, "symmetry": "E′ (⊥ c)", "relative_intensity": 48, "raman_active": true, "kinetic_energy": "Ta 47%, O 34%, Y 19%"}, {"frequency_cm-1": 166, "symmetry": "A1″", "relative_intensity": null, "raman_active": false, "kinetic_energy": "Ta 93%"}, {"frequency_cm-1": 168, "symmetry": "E″", "relative_intensity": null, "raman_active": true, "kinetic_energy": "Ta 62%, O 33%"}, {"frequency_cm-1": 170, "symmetry": "E″", "relative_intensity": null, "raman_active": true, "kinetic_energy": "Ta 62%, O 35%"}, {"frequency_cm-1": 170, "symmetry": "A1′", "relative_intensity": null, "raman_active": true, "kinetic_energy": "Ta 82%, O 18%"}, {"frequency_cm-1": 177, "symmetry": "E′ (⊥ c)", "relative_intensity": 19, "raman_active": true, "kinetic_energy": "O 61%, Ta 38%"}, {"frequency_cm-1": 185, "symmetry": "E″", "relative_intensity": null, "raman_active": true, "kinetic_energy": "O 43%, Ta 31%, Y 26%"}, {"frequency_cm-1": 186, "symmetry": "A2′", "relative_intensity": null, "raman_active": false, "kinetic_energy": "O 87%"}, {"frequency_cm-1": 190, "symmetry": "A1′", "relative_intensity": null, "raman_active": true, "kinetic_energy": "O 96%"}, {"frequency_cm-1": 191, "symmetry": "E′ (⊥ c)", "relative_intensity": 4, "raman_active": true, "kinetic_energy": "O 55%, Ta 29%, Y 16%"}, {"frequency_cm-1": 200, "symmetry": "E′ (⊥ c)", "relative_intensity": 3, "raman_active": true, "kinetic_energy": "O 69%, Ta 30%"}, {"frequency_cm-1": 209, "symmetry": "A2′", "relative_intensity": null, "raman_active": false, "kinetic_energy": "O 78%, Ta 21%"}, {"frequency_cm-1": 216, "symmetry": "A2″ (∥ c)", "relative_intensity": 10, "raman_active": false, "kinetic_energy": "O 94%"}, {"frequency_cm-1": 218, "symmetry": "A1″", "relative_intensity": null, "raman_active": false, "kinetic_energy": "O 69%, Ta 31%"}, {"frequency_cm-1": 219, "symmetry": "E′ (⊥ c)", "relative_intensity": 17, "raman_active": true, "kinetic_energy": "O 53%, Ta 47%"}, {"frequency_cm-1": 223, "symmetry": "A1′", "relative_intensity": null, "raman_active": true, "kinetic_energy": "O 59%, Ta 41%"}, {"frequency_cm-1": 224, "symmetry": "E″", "relative_intensity": null, "raman_active": true, "kinetic_energy": "O 75%"}, {"frequency_cm-1": 224, "symmetry": "A2′", "relative_intensity": null, "raman_active": false, "kinetic_energy": "Ta 53%, O 30%, Y 17%"}, {"frequency_cm-1": 234, "symmetry": "A2″ (∥ c)", "relative_intensity": 2, "raman_active": false, "kinetic_energy": "Ta 84%"}, {"frequency_cm-1": 237, "symmetry": "A2′", "relative_intensity": null, "raman_active": false, "kinetic_energy": "Ta 79%, O 20%"}, {"frequency_cm-1": 242, "symmetry": "E″", "relative_intensity": null, "raman_active": true, "kinetic_energy": "O 92%"}, {"frequency_cm-1": 242, "symmetry": "A1″", "relative_intensity": null, "raman_active": false, "kinetic_energy": "Ta 64%, O 36%"}, {"frequency_cm-1": 244, "symmetry": "A1′", "relative_intensity": null, "raman_active": true, "kinetic_energy": "Ta 51%, O 49%"}, {"frequency_cm-1": 262, "symmetry": "E′ (⊥ c)", "relative_intensity": 27, "raman_active": true, "kinetic_energy": "O 49%, Ta 44%"}, {"frequency_cm-1": 270, "symmetry": "E′ (⊥ c)", "relative_intensity": 100, "raman_active": true, "kinetic_energy": "O 61%, Ta 38%"}, {"frequency_cm-1": 274, "symmetry": "A2″ (∥ c)", "relative_intensity": 94, "raman_active": false, "kinetic_energy": "Ta 57%, O 39%"}, {"frequency_cm-1": 279, "symmetry": "E″", "relative_intensity": null, "raman_active": true, "kinetic_energy": "O 81%, Ta 18%"}, {"frequency_cm-1": 284, "symmetry": "A2″ (∥ c)", "relative_intensity": 22, "raman_active": false, "kinetic_energy": "O 89%"}, {"frequency_cm-1": 293, "symmetry": "E″", "relative_intensity": null, "raman_active": true, "kinetic_energy": "O 64%, Ta 36%"}, {"frequency_cm-1": 298, "symmetry": "E′ (⊥ c)", "relative_intensity": 7, "raman_active": true, "kinetic_energy": "O 80%, Ta 19%"}, {"frequency_cm-1": 309, "symmetry": "A1″", "relative_intensity": null, "raman_active": false, "kinetic_energy": "O 94%"}, {"frequency_cm-1": 309, "symmetry": "A2′", "relative_intensity": null, "raman_active": false, "kinetic_energy": "O 82%, Ta 17%"}, {"frequency_cm-1": 312, "symmetry": "E″", "relative_intensity": null, "raman_active": true, "kinetic_energy": "O 78%, Ta 22%"}, {"frequency_cm-1": 314, "symmetry": "E′ (⊥ c)", "relative_intensity": 2, "raman_active": true, "kinetic_energy": "O 88%"}, {"frequency_cm-1": 318, "symmetry": "A1′", "relative_intensity": null, "raman_active": true, "kinetic_energy": "O 82%, Ta 18%"}, {"frequency_cm-1": 325, "symmetry": "A2″ (∥ c)", "relative_intensity": 7, "raman_active": false, "kinetic_energy": "O 94%"}, {"frequency_cm-1": 325, "symmetry": "E′ (⊥ c)", "relative_intensity": 0, "raman_active": true, "kinetic_energy": "O 84%, Ta 16%"}, {"frequency_cm-1": 332, "symmetry": "A1″", "relative_intensity": null, "raman_active": false, "kinetic_energy": "O 96%"}, {"frequency_cm-1": 339, "symmetry": "E″", "relative_intensity": null, "raman_active": true, "kinetic_energy": "O 86%"}, {"frequency_cm-1": 344, "symmetry": "E′ (⊥ c)", "relative_intensity": 13, "raman_active": true, "kinetic_energy": "O 91%"}, {"frequency_cm-1": 348, "symmetry": "A2′", "relative_intensity": null, "raman_active": false, "kinetic_energy": "O 97%"}, {"frequency_cm-1": 352, "symmetry": "A1′", "relative_intensity": null, "raman_active": true, "kinetic_energy": "O 96%"}, {"frequency_cm-1": 354, "symmetry": "E′ (⊥ c)", "relative_intensity": 2, "raman_active": true, "kinetic_energy": "O 81%, Ta 19%"}, {"frequency_cm-1": 361, "symmetry": "E′ (⊥ c)", "relative_intensity": 11, "raman_active": true, "kinetic_energy": "O 88%"}, {"frequency_cm-1": 376, "symmetry": "E″", "relative_intensity": null, "raman_active": true, "kinetic_energy": "O 92%"}, {"frequency_cm-1": 377, "symmetry": "A2′", "relative_intensity": null, "raman_active": false, "kinetic_energy": "O 89%"}, {"frequency_cm-1": 388, "symmetry": "E′ (⊥ c)", "relative_intensity": 0, "raman_active": true, "kinetic_energy": "O 90%"}, {"frequency_cm-1": 400, "symmetry": "E″", "relative_intensity": null, "raman_active": true, "kinetic_energy": "O 95%"}, {"frequency_cm-1": 410, "symmetry": "E′ (⊥ c)", "relative_intensity": 56, "raman_active": true, "kinetic_energy": "O 92%"}, {"frequency_cm-1": 411, "symmetry": "A1′", "relative_intensity": null, "raman_active": true, "kinetic_energy": "O 96%"}, {"frequency_cm-1": 415, "symmetry": "A1″", "relative_intensity": null, "raman_active": false, "kinetic_energy": "O 89%"}, {"frequency_cm-1": 422, "symmetry": "A2″ (∥ c)", "relative_intensity": 17, "raman_active": false, "kinetic_energy": "O 99%"}, {"frequency_cm-1": 426, "symmetry": "A2′", "relative_intensity": null, "raman_active": false, "kinetic_energy": "O 88%"}, {"frequency_cm-1": 435, "symmetry": "A1′", "relative_intensity": null, "raman_active": true, "kinetic_energy": "O 80%, Ta 20%"}, {"frequency_cm-1": 470, "symmetry": "A2′", "relative_intensity": null, "raman_active": false, "kinetic_energy": "O 93%"}, {"frequency_cm-1": 471, "symmetry": "E″", "relative_intensity": null, "raman_active": true, "kinetic_energy": "O 98%", "motion": "stretches Ta–O"}, {"frequency_cm-1": 472, "symmetry": "A1″", "relative_intensity": null, "raman_active": false, "kinetic_energy": "O 96%"}, {"frequency_cm-1": 472, "symmetry": "A2″ (∥ c)", "relative_intensity": 1, "raman_active": false, "kinetic_energy": "O 97%"}, {"frequency_cm-1": 479, "symmetry": "A1′", "relative_intensity": null, "raman_active": true, "kinetic_energy": "O 95%"}, {"frequency_cm-1": 489, "symmetry": "A2′", "relative_intensity": null, "raman_active": false, "kinetic_energy": "O 91%"}, {"frequency_cm-1": 492, "symmetry": "E″", "relative_intensity": null, "raman_active": true, "kinetic_energy": "O 98%", "motion": "stretches Ta–O"}, {"frequency_cm-1": 500, "symmetry": "E′ (⊥ c)", "relative_intensity": 90, "raman_active": true, "kinetic_energy": "O 98%", "motion": "stretches Ta–O"}, {"frequency_cm-1": 506, "symmetry": "E′ (⊥ c)", "relative_intensity": 24, "raman_active": true, "kinetic_energy": "O 98%", "motion": "stretches Ta–O"}, {"frequency_cm-1": 533, "symmetry": "A2″ (∥ c)", "relative_intensity": 86, "raman_active": false, "kinetic_energy": "O 96%", "motion": "stretches Ta–O"}, {"frequency_cm-1": 536, "symmetry": "E″", "relative_intensity": null, "raman_active": true, "kinetic_energy": "O 99%", "motion": "stretches Ta–O"}, {"frequency_cm-1": 564, "symmetry": "E′ (⊥ c)", "relative_intensity": 45, "raman_active": true, "kinetic_energy": "O 99%", "motion": "stretches Ta–O"}, {"frequency_cm-1": 569, "symmetry": "A1″", "relative_intensity": null, "raman_active": false, "kinetic_energy": "O 98%"}, {"frequency_cm-1": 572, "symmetry": "A1′", "relative_intensity": null, "raman_active": true, "kinetic_energy": "O 97%"}, {"frequency_cm-1": 591, "symmetry": "E″", "relative_intensity": null, "raman_active": true, "kinetic_energy": "O 99%", "motion": "stretches Ta–O"}, {"frequency_cm-1": 630, "symmetry": "E′ (⊥ c)", "relative_intensity": 10, "raman_active": true, "kinetic_energy": "O 99%", "motion": "stretches Ta–O"}, {"frequency_cm-1": 632, "symmetry": "A2″ (∥ c)", "relative_intensity": 0, "raman_active": false, "kinetic_energy": "O 100%", "motion": "stretches Ta–O"}, {"frequency_cm-1": 633, "symmetry": "A1″", "relative_intensity": null, "raman_active": false, "kinetic_energy": "O 100%", "motion": "stretches Ta–O"}, {"frequency_cm-1": 638, "symmetry": "A2′", "relative_intensity": null, "raman_active": false, "kinetic_energy": "O 100%", "motion": "stretches Ta–O"}, {"frequency_cm-1": 639, "symmetry": "A1′", "relative_intensity": null, "raman_active": true, "kinetic_energy": "O 100%", "motion": "stretches Ta–O"}, {"frequency_cm-1": 659, "symmetry": "E″", "relative_intensity": null, "raman_active": true, "kinetic_energy": "O 99%", "motion": "stretches Ta–O"}, {"frequency_cm-1": 661, "symmetry": "E″", "relative_intensity": null, "raman_active": true, "kinetic_energy": "O 99%", "motion": "stretches Ta–O"}, {"frequency_cm-1": 683, "symmetry": "E′ (⊥ c)", "relative_intensity": 12, "raman_active": true, "kinetic_energy": "O 99%", "motion": "stretches Ta–O"}, {"frequency_cm-1": 689, "symmetry": "E′ (⊥ c)", "relative_intensity": 0, "raman_active": true, "kinetic_energy": "O 99%", "motion": "stretches Ta–O"}, {"frequency_cm-1": 706, "symmetry": "E″", "relative_intensity": null, "raman_active": true, "kinetic_energy": "O 99%", "motion": "stretches Ta–O"}, {"frequency_cm-1": 713, "symmetry": "E″", "relative_intensity": null, "raman_active": true, "kinetic_energy": "O 99%", "motion": "stretches Ta–O"}, {"frequency_cm-1": 768, "symmetry": "A2′", "relative_intensity": null, "raman_active": false, "kinetic_energy": "O 92%", "motion": "stretches Ta–O"}, {"frequency_cm-1": 853, "symmetry": "A1″", "relative_intensity": null, "raman_active": false, "kinetic_energy": "O 98%", "motion": "stretches Ta–O"}, {"frequency_cm-1": 853, "symmetry": "A1′", "relative_intensity": null, "raman_active": true, "kinetic_energy": "O 99%", "motion": "stretches Ta–O"}, {"frequency_cm-1": 886, "symmetry": "E′ (⊥ c)", "relative_intensity": 20, "raman_active": true, "kinetic_energy": "O 100%", "motion": "stretches Ta–O"}, {"frequency_cm-1": 888, "symmetry": "E′ (⊥ c)", "relative_intensity": 3, "raman_active": true, "kinetic_energy": "O 100%", "motion": "stretches Ta–O"}, {"frequency_cm-1": 924, "symmetry": "E″", "relative_intensity": null, "raman_active": true, "kinetic_energy": "O 100%", "motion": "stretches Ta–O"}, {"frequency_cm-1": 926, "symmetry": "E″", "relative_intensity": null, "raman_active": true, "kinetic_energy": "O 100%", "motion": "stretches Ta–O"}, {"frequency_cm-1": 938, "symmetry": "A2″ (∥ c)", "relative_intensity": 28, "raman_active": false, "kinetic_energy": "O 98%", "motion": "stretches Ta–O"}, {"frequency_cm-1": 991, "symmetry": "A1″", "relative_intensity": null, "raman_active": false, "kinetic_energy": "O 96%", "motion": "stretches Ta–O"}]}, "ground_state": {"method": "r²SCAN", "program": "dft", "energy_above_hull_meV_per_atom": 0, "magnetic_order": "none"}, "notes_on_the_results": {"notes": ["The second strongest line, at 274 cm⁻¹, is 94% as strong as the strongest, so a small error could make them change places.", "The Born charges, as means over directions and each element's atoms, are 4.13 for Y, 7.22 for Ta and −2.88 for O. A line's dipole needn't follow from the mean Born charges, since their principal values run from 6.23 to 9.21 for Ta and from −6.10 to −1.05 for O.", "The remaining notes are on the crystal's structure and ground state.", "The ground state's band edges weren't searched for again with spin–orbit coupling, so its gap with that may be too wide."]}, "run_times": {"this_property": ["r²SCAN DFPT Γ-point phonons, permittivity and Born charges with their ground state (54 atoms, 32 k-points, further k-points of its own for the field's response): 8.9 min on 16 vCPUs (Intel Xeon)."]}}